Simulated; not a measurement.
{"formula": "Ba2FeSbSe5", "space_group": "Pnma", "property": "relaxed structure and formation energy", "method": {"name": "r²SCAN+rVV10", "program": "dft", "known_error": "On compounds with a large volume per atom in our tests, it missed measured formation enthalpies by 0.06 eV per atom and volumes by 1.7% on average. Its competing phases and elements may have used one too. Put on one zero, their energies agreed within 0.13 meV per atom in nine of ten, but about one magnetic run in fifty ended in another state."}, "notes": ["A learned potential took the relaxation's first steps, and DFT finished it. No distortion of lower symmetry was looked for, except any that an order of spins or orbitals brings, so the crystal may be unstable against one.", "The values with spin–orbit coupling rest on a further run, with no atom moved and the spins started along c. All the others leave it out.", "The hull is built from a list of measured and predicted phases of these elements, in the same method. Most of those were relaxed by a learned potential and then loosely by DFT, which in a few left the potential's cell as it was.", "In our tests the cohesive energies of 22 transition metals missed by 0.4 eV per atom on average, and a compound carries its elements' errors in proportion.", "A label such as Se1 counts that element's sites, in the structure's order.", "Our list of phases has no other structure of this formula, so none was compared.", "Its gap is called direct or indirect in the zone of the magnetic cell, which is twice as large as the crystal's primitive cell and folds its bands.", "Without a U, the gap in r²SCAN+rVV10 of a compound with moments on an open d shell can be several times too narrow.", "r²SCAN+rVV10 can choose the wrong magnetic order, or give one to a crystal that really has none."], "structure": {"cell": {"a": 12.644, "b": 9.13, "c": 9.201}, "sites": [["Ba", "8d", 0.1754, 0.0078, 0.121], ["Fe", "4c", 0.4023, 0.25, 0.3317], ["Sb", "4c", 0.4726, 0.25, 0.9853], ["Se", "4c", 0.0066, 0.25, 0.9598], ["Se", "4c", 0.2208, 0.25, 0.3895], ["Se", "4c", 0.2828, 0.25, 0.8808], ["Se", "8d", 0.0582, 0.5404, 0.6828]], "relaxed_in": "r²SCAN+rVV10", "before_relaxation": {"source": "a calculated one from the Materials Cloud three-dimensional crystals database, as copied in the data set Massive Atomic Diversity", "space_group": "Pnma", "cell": {"a": 12.452, "b": 9.034, "c": 9.06}, "sites": [["Ba", "8d", 0.1762, 0.0081, 0.1201], ["Fe", "4c", 0.4042, 0.25, 0.3332], ["Sb", "4c", 0.4769, 0.25, 0.983], ["Se", "4c", 0.008, 0.25, 0.9548], ["Se", "4c", 0.2204, 0.25, 0.3902], ["Se", "4c", 0.2817, 0.25, 0.8801], ["Se", "8d", 0.0562, 0.5377, 0.6859]]}}, "values": {"formation_energy_eV_per_atom": -1.324, "energy_above_hull_meV_per_atom": 0, "cohesive_energy_eV_per_atom": 4.18, "band_gap_eV": 1.1, "gap_is_direct": false, "least_direct_gap_eV": 1.19, "density_g_per_cm3": 5.3, "volume_Å3_per_atom": 29.51, "magnetic_order": "antiferromagnetic", "kind_of_order_is_decided_in_this_method": true, "net_moment_μB_per_formula_unit": 0.0, "formation_energy_with_spin_orbit_eV_per_atom": -1.322, "band_gap_with_spin_orbit_eV": 1.07, "dimensions_of_bonding": 3, "is_polar": false, "nearest_neighbours_Å": {"Fe–Se": 2.33, "Sb–Se": 2.58, "Ba–Se": 3.36}, "neighbours": {"Ba": "8 Se at 3.36 to 3.47 Å", "Fe": "4 Se (1 at 2.33, 1 at 2.36 and 2 at 2.41 Å) [FeSe₄ tetrahedron, angles 105 to 111°]", "Sb": "6 Se (3 at 2.58 to 2.67 and 3 at 3.25 to 3.34 Å) and 1 Fe at 3.31 Å", "Se1": "1 Fe at 2.33 Å and 4 Ba (2 at 3.37 and 2 at 3.41 Å)", "Se2": "1 Fe at 2.36 Å, 1 Sb at 3.34 Å and 4 Ba (2 at 3.36 and 2 at 3.44 Å)", "Se3": "1 Sb at 2.58 Å and 4 Ba (2 at 3.40 and 2 at 3.41 Å)", "Se4": "1 Fe at 2.41 Å, 2 Sb at 2.67 and 3.25 Å and 2 Ba at 3.43 and 3.47 Å"}, "shortest_distances_of_other_pairs_Å": {"Ba–Fe": 3.69}, "lowest_mixture_of_other_formulas": [{"formula": "BaFe2Se4", "space_group": "I4/m", "share_of_atoms": 0.389, "formation_energy_eV_per_atom": -1.012, "structure_is_from": "the Materials Project"}, {"formula": "BaSb2Se4", "space_group": "P2_1/c", "share_of_atoms": 0.389, "formation_energy_eV_per_atom": -0.944, "structure_is_from": "the Materials Project"}, {"formula": "BaSe", "space_group": "Fm-3m", "share_of_atoms": 0.222, "formation_energy_eV_per_atom": -2.395, "structure_is_from": "the Materials Project"}], "energy_above_that_mixture_meV_per_atom": -31}, "notes_on_the_results": {"notes": ["Through its 8 Se, Ba shares faces with 2 Ba, edges with 3 Ba, 3 Fe and 4 Sb, and corners with 8 Ba. Through its 4 Se, Fe shares edges with 6 Ba and 1 Sb, and corners with 3 Sb. Through its 6 Se, Sb shares edges with 8 Ba, 1 Fe and 2 Sb, and corners with 3 Fe.", "The formation energy is relative to bcc Ba, ferromagnetic bcc Fe, rhombohedral Sb and trigonal Se.", "The relaxed crystal is itself among the listed phases, one from OQMD."]}, "run_times": {"relaxation_and_ground_state": ["The learned potential PET-OMat, first guess at the structure, which DFT may not use (36 atoms): 12 s on 4 vCPUs (AMD EPYC).", "r²SCAN+rVV10 single point, 16 runs: from 17 s (36 atoms, 24 k-points, light settings) to 96 s (72 atoms, 16 k-points, spin-polarised) on 16 vCPUs (AMD EPYC), summing to 14 min.", "r²SCAN+rVV10 relaxation (36 atoms, 24 k-points, spin-polarised, 5 steps): 83 s on 16 vCPUs (AMD EPYC).", "r²SCAN+rVV10 single point with band energies, 3 runs (72 atoms, spin-polarised): from 99 s (9 k-points, bands at 10 k-points) to 5.3 min (16 k-points, bands at 33 k-points) on 16 vCPUs (AMD EPYC), summing to 11 min.", "r²SCAN+rVV10+SOC single point with band energies (72 atoms, 9 k-points, bands at 10 k-points): 2.7 h on 32 vCPUs (AMD EPYC).", "Together these used 93 vCPU-hours."]}}